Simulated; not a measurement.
{"series": "A free film of Hf0.5Zr0.5O2, 6 layers of cations thick, with 4 in each, at its crystal's own lattice, doped with 1 × (1 Sr for Hf and 1 O vacancy) in the cell", "what_changes": "the phase and its face", "about": "These values are gathered from the members' own records, and the series may have further members that aren't given here. A pair of members is compared in the methods that have both. The methods disagree on it if two put it in opposite orders, each by more than any stated margin, and it's otherwise too close to tell if one is within that margin. Signs are counted likewise. A percentage is null where the mean size is within the margin. Agreement between methods doesn't show that they're right.", "quantities": [{"quantity": "the segregation energy from the middle to the top layer, in eV for each atom of the first-named dopant", "methods_and_checks": ["Single points, in VASP unless another code is named, on r²SCAN+rVV10 structures that the learned potential PET-MAD searched, at 0 K with static nuclei. One-shot HSE06 is HSE06's energy and levels on r²SCAN+rVV10's orbitals, without self-consistency. Each member is in the lowest form that was found to keep its phase and its dopants' depth, and their sites in those needn't be alike. r²SCAN+rVV10's segregation energies, against 4 estimated from annealed surfaces (Y in ZrO2 and Al2O3, Ca in MgO and Mg in Al2O3): 143% off on average (our mark is 50%), and 3 are too large in size; 4 of 4 have the right sign. This missed our marks. Their trends across dopants, and the solution energies, are unchecked. A search with twice the effort, from another seed, found a lower form, by over 0.05 eV a cell, in 3 of 35 of the dopants' depths that keep their phase. The largest gain was 1.05 eV a cell, or 70% of their mean solution energy."], "members": [{"member": "antipolar orthorhombic (Pbca), (001)", "note": "Its record lists doubts. With the dopants in the second layer, the O vacancy has ended at or partly at the top face, so the values there include its own segregation. Both faces are grooved, as each outer plane has only half of its cations, in ridges. The layers here are equal groups of cations in order of height, so the top one is the ridge and half of the plane under it, and the second has the rest of that plane and half of the next. The middle has that one's other half, so a dopant there can lie as near a face as one in the second layer. Depths count from halfway up the ridge.", "r²SCAN+rVV10": -2.14, "r²SCAN": -2.042, "PBEsol": -1.828, "LDA": -1.838, "one-shot HSE06": -1.965}, {"member": "monoclinic (P2₁/c), (-111)", "note": "Its record lists doubts. With the dopants in the second layer, the O vacancy has ended at or partly at the top face, so the values there include its own segregation.", "r²SCAN+rVV10": -2.581, "r²SCAN": -2.503, "PBEsol": -2.426, "LDA": -2.542, "one-shot HSE06": -2.491}, {"member": "monoclinic (P2₁/c), (001)", "note": "Its record lists doubts.", "r²SCAN+rVV10": -2.473, "r²SCAN": -2.413, "PBEsol": -2.406, "LDA": -2.644, "one-shot HSE06": -2.473}, {"member": "monoclinic (P2₁/c), (111)", "r²SCAN+rVV10": -2.24, "r²SCAN": -2.161, "PBEsol": -2.007, "LDA": -2.064, "one-shot HSE06": -2.111}, {"member": "polar orthorhombic (Pca2₁), (001), with 2 × (OH⁻ added on the polarisation's positive face and H⁺ added on its negative one)", "note": "Its record lists doubts. With the dopants in the middle, the bonds of a face's layer change by 0.48 Å, though the film passes our mark, so the values that count from it include that rearrangement. Its top is the polarisation's negative face.", "r²SCAN+rVV10": -1.709, "r²SCAN": -1.541, "PBEsol": -1.496, "LDA": -1.667, "one-shot HSE06": -1.45}, {"member": "polar orthorhombic (Pca2₁), (010)", "note": "Its record lists doubts. With the dopants in the middle, the bonds of a face's layer change by 0.37 Å, though the film passes our mark, so the values that count from it include that rearrangement.", "r²SCAN+rVV10": -1.105, "r²SCAN": -1.005, "PBEsol": -0.839, "LDA": -0.857, "one-shot HSE06": -0.891}, {"member": "polar orthorhombic (Pca2₁), (100)", "note": "Its record lists doubts. With the dopants in the middle, the bonds of a face's layer change by 0.42 Å, though the film passes our mark, so the values that count from it include that rearrangement.", "r²SCAN+rVV10": -2.062, "r²SCAN": -1.914, "PBEsol": -1.859, "LDA": -2.054, "one-shot HSE06": -1.847}, {"member": "polar orthorhombic (Pca2₁), (111), with 1 × (OH⁻ added on the polarisation's positive face and H⁺ added on its negative one)", "note": "Its record lists doubts. With the dopants in the middle, the bonds of a face's layer change by 0.41 Å, though the film passes our mark, so the values that count from it include that rearrangement. Its top is the polarisation's negative face.", "r²SCAN+rVV10": -2.459, "r²SCAN": -2.394, "PBEsol": -2.231, "LDA": -2.259, "one-shot HSE06": -2.402}, {"member": "tetragonal (P4₂/nmc), (101)", "note": "Its record lists doubts. With the dopants in the middle, it was found to keep its phase only in another form than like films', far above one that doesn't, so no value here counts from there. With the dopants in the middle, the bonds of a face's layer change by 0.37 Å, though the film passes our mark, so the values that count from it include that rearrangement."}], "agreement": {"margin": 0.03, "all methods": {"on_each_member's_sign": {"agree": 8, "disagree": 0}, "on_each_pair's_order": {"agree": 24, "disagree": 2, "too_close_to_tell": 2}}, "r²SCAN against r²SCAN+rVV10": {"on_each_member's_sign": {"agree": 8, "disagree": 0}, "on_each_pair's_order": {"agree": 27, "disagree": 0, "too_close_to_tell": 1}, "mean_difference": 0.0995, "mean_absolute_difference_as_percent_of_the_mean_size": 4.7, "mean_absolute_difference_in_changes_between_members_as_percent_of_their_mean_size": 8.1}, "PBEsol against r²SCAN+rVV10": {"on_each_member's_sign": {"agree": 8, "disagree": 0}, "on_each_pair's_order": {"agree": 25, "disagree": 1, "too_close_to_tell": 2}, "mean_difference": 0.21, "mean_absolute_difference_as_percent_of_the_mean_size": 10.0, "mean_absolute_difference_in_changes_between_members_as_percent_of_their_mean_size": 15.4}, "LDA against r²SCAN+rVV10": {"on_each_member's_sign": {"agree": 8, "disagree": 0}, "on_each_pair's_order": {"agree": 24, "disagree": 2, "too_close_to_tell": 2}, "mean_difference": 0.106, "mean_absolute_difference_as_percent_of_the_mean_size": 7.1, "mean_absolute_difference_in_changes_between_members_as_percent_of_their_mean_size": 33.2}, "one-shot HSE06 against r²SCAN+rVV10": {"on_each_member's_sign": {"agree": 8, "disagree": 0}, "on_each_pair's_order": {"agree": 26, "disagree": 0, "too_close_to_tell": 2}, "mean_difference": 0.142, "mean_absolute_difference_as_percent_of_the_mean_size": 6.8, "mean_absolute_difference_in_changes_between_members_as_percent_of_their_mean_size": 19.6}}}, {"quantity": "the segregation energy from the middle to the second layer, in eV for each atom of the first-named dopant", "methods_and_checks": ["Single points, in VASP unless another code is named, on r²SCAN+rVV10 structures that the learned potential PET-MAD searched, at 0 K with static nuclei. One-shot HSE06 is HSE06's energy and levels on r²SCAN+rVV10's orbitals, without self-consistency. Each member is in the lowest form that was found to keep its phase and its dopants' depth, and their sites in those needn't be alike. r²SCAN+rVV10's segregation energies, against 4 estimated from annealed surfaces (Y in ZrO2 and Al2O3, Ca in MgO and Mg in Al2O3): 143% off on average (our mark is 50%), and 3 are too large in size; 4 of 4 have the right sign. This missed our marks. Their trends across dopants, and the solution energies, are unchecked. A search with twice the effort, from another seed, found a lower form, by over 0.05 eV a cell, in 3 of 35 of the dopants' depths that keep their phase. The largest gain was 1.05 eV a cell, or 70% of their mean solution energy."], "members": [{"member": "antipolar orthorhombic (Pbca), (001)", "note": "Its record lists doubts. With the dopants in the second layer, the O vacancy has ended at or partly at the top face, so the values there include its own segregation. Both faces are grooved, as each outer plane has only half of its cations, in ridges. The layers here are equal groups of cations in order of height, so the top one is the ridge and half of the plane under it, and the second has the rest of that plane and half of the next. The middle has that one's other half, so a dopant there can lie as near a face as one in the second layer. Depths count from halfway up the ridge.", "r²SCAN+rVV10": -0.699, "r²SCAN": -0.672, "PBEsol": -0.579, "LDA": -0.543, "one-shot HSE06": -0.657}, {"member": "monoclinic (P2₁/c), (-111)", "note": "Its record lists doubts. With the dopants in the second layer, the O vacancy has ended at or partly at the top face, so the values there include its own segregation.", "r²SCAN+rVV10": -0.794, "r²SCAN": -0.71, "PBEsol": -0.75, "LDA": -0.926, "one-shot HSE06": -0.688}, {"member": "monoclinic (P2₁/c), (001)", "note": "Its record lists doubts.", "r²SCAN+rVV10": -0.874, "r²SCAN": -0.973, "PBEsol": -1.05, "LDA": -0.996, "one-shot HSE06": -1.218}, {"member": "monoclinic (P2₁/c), (111)", "r²SCAN+rVV10": -1.227, "r²SCAN": -1.29, "PBEsol": -1.2, "LDA": -1.185, "one-shot HSE06": -1.445}, {"member": "polar orthorhombic (Pca2₁), (010)", "note": "Its record lists doubts. With the dopants in the middle, the bonds of a face's layer change by 0.37 Å, though the film passes our mark, so the values that count from it include that rearrangement.", "r²SCAN+rVV10": 0.24, "r²SCAN": 0.184, "PBEsol": 0.272, "LDA": 0.428, "one-shot HSE06": 0.17}, {"member": "polar orthorhombic (Pca2₁), (100)", "note": "Its record lists doubts. With the dopants in the middle, the bonds of a face's layer change by 0.42 Å, though the film passes our mark, so the values that count from it include that rearrangement.", "r²SCAN+rVV10": -0.68, "r²SCAN": -0.639, "PBEsol": -0.724, "LDA": -0.811, "one-shot HSE06": -0.695}, {"member": "tetragonal (P4₂/nmc), (101)", "note": "Its record lists doubts. With the dopants in the middle, it was found to keep its phase only in another form than like films', far above one that doesn't, so no value here counts from there. With the dopants in the middle, the bonds of a face's layer change by 0.37 Å, though the film passes our mark, so the values that count from it include that rearrangement."}], "agreement": {"margin": 0.03, "all methods": {"on_each_member's_sign": {"agree": 6, "disagree": 0}, "on_each_pair's_order": {"agree": 13, "disagree": 1, "too_close_to_tell": 1}}, "r²SCAN against r²SCAN+rVV10": {"on_each_member's_sign": {"agree": 6, "disagree": 0}, "on_each_pair's_order": {"agree": 14, "disagree": 0, "too_close_to_tell": 1}, "mean_difference": -0.011, "mean_absolute_difference_as_percent_of_the_mean_size": 8.2, "mean_absolute_difference_in_changes_between_members_as_percent_of_their_mean_size": 16.4}, "PBEsol against r²SCAN+rVV10": {"on_each_member's_sign": {"agree": 6, "disagree": 0}, "on_each_pair's_order": {"agree": 13, "disagree": 0, "too_close_to_tell": 2}, "mean_difference": 0.0005, "mean_absolute_difference_as_percent_of_the_mean_size": 9.8, "mean_absolute_difference_in_changes_between_members_as_percent_of_their_mean_size": 21.8}, "LDA against r²SCAN+rVV10": {"on_each_member's_sign": {"agree": 6, "disagree": 0}, "on_each_pair's_order": {"agree": 14, "disagree": 0, "too_close_to_tell": 1}, "mean_difference": 0.000167, "mean_absolute_difference_as_percent_of_the_mean_size": 17.1, "mean_absolute_difference_in_changes_between_members_as_percent_of_their_mean_size": 32.8}, "one-shot HSE06 against r²SCAN+rVV10": {"on_each_member's_sign": {"agree": 6, "disagree": 0}, "on_each_pair's_order": {"agree": 13, "disagree": 0, "too_close_to_tell": 2}, "mean_difference": -0.0832, "mean_absolute_difference_as_percent_of_the_mean_size": 17.6, "mean_absolute_difference_in_changes_between_members_as_percent_of_their_mean_size": 38.5}}}, {"quantity": "the segregation energy from the second to the top layer, in eV for each atom of the first-named dopant", "methods_and_checks": ["Single points, in VASP unless another code is named, on r²SCAN+rVV10 structures that the learned potential PET-MAD searched, at 0 K with static nuclei. One-shot HSE06 is HSE06's energy and levels on r²SCAN+rVV10's orbitals, without self-consistency. Each member is in the lowest form that was found to keep its phase and its dopants' depth, and their sites in those needn't be alike. r²SCAN+rVV10's segregation energies, against 4 estimated from annealed surfaces (Y in ZrO2 and Al2O3, Ca in MgO and Mg in Al2O3): 143% off on average (our mark is 50%), and 3 are too large in size; 4 of 4 have the right sign. This missed our marks. Their trends across dopants, and the solution energies, are unchecked. A search with twice the effort, from another seed, found a lower form, by over 0.05 eV a cell, in 3 of 35 of the dopants' depths that keep their phase. The largest gain was 1.05 eV a cell, or 70% of their mean solution energy."], "members": [{"member": "antipolar orthorhombic (Pbca), (001)", "note": "Its record lists doubts. With the dopants in the second layer, the O vacancy has ended at or partly at the top face, so the values there include its own segregation. Both faces are grooved, as each outer plane has only half of its cations, in ridges. The layers here are equal groups of cations in order of height, so the top one is the ridge and half of the plane under it, and the second has the rest of that plane and half of the next. The middle has that one's other half, so a dopant there can lie as near a face as one in the second layer. Depths count from halfway up the ridge.", "r²SCAN+rVV10": -1.442, "r²SCAN": -1.37, "PBEsol": -1.249, "LDA": -1.296, "one-shot HSE06": -1.308}, {"member": "monoclinic (P2₁/c), (-111)", "note": "Its record lists doubts. With the dopants in the second layer, the O vacancy has ended at or partly at the top face, so the values there include its own segregation.", "r²SCAN+rVV10": -1.786, "r²SCAN": -1.792, "PBEsol": -1.675, "LDA": -1.616, "one-shot HSE06": -1.803}, {"member": "monoclinic (P2₁/c), (001)", "note": "Its record lists doubts.", "r²SCAN+rVV10": -1.599, "r²SCAN": -1.44, "PBEsol": -1.356, "LDA": -1.648, "one-shot HSE06": -1.255}, {"member": "monoclinic (P2₁/c), (111)", "r²SCAN+rVV10": -1.013, "r²SCAN": -0.871, "PBEsol": -0.807, "LDA": -0.879, "one-shot HSE06": -0.666}, {"member": "polar orthorhombic (Pca2₁), (010)", "note": "Its record lists doubts. With the dopants in the middle, the bonds of a face's layer change by 0.37 Å, though the film passes our mark, so the values that count from it include that rearrangement.", "r²SCAN+rVV10": -1.345, "r²SCAN": -1.188, "PBEsol": -1.111, "LDA": -1.284, "one-shot HSE06": -1.06}, {"member": "polar orthorhombic (Pca2₁), (100)", "note": "Its record lists doubts. With the dopants in the middle, the bonds of a face's layer change by 0.42 Å, though the film passes our mark, so the values that count from it include that rearrangement.", "r²SCAN+rVV10": -1.381, "r²SCAN": -1.275, "PBEsol": -1.135, "LDA": -1.243, "one-shot HSE06": -1.153}, {"member": "tetragonal (P4₂/nmc), (101)", "note": "Its record lists doubts. With the dopants in the middle, it was found to keep its phase only in another form than like films', far above one that doesn't, so no value here counts from there. With the dopants in the middle, the bonds of a face's layer change by 0.37 Å, though the film passes our mark, so the values that count from it include that rearrangement.", "r²SCAN+rVV10": -1.118, "r²SCAN": -1.069, "PBEsol": -1.001, "LDA": -1.056, "one-shot HSE06": -1.129}], "agreement": {"margin": 0.03, "all methods": {"on_each_member's_sign": {"agree": 7, "disagree": 0}, "on_each_pair's_order": {"agree": 15, "disagree": 4, "too_close_to_tell": 2}}, "r²SCAN against r²SCAN+rVV10": {"on_each_member's_sign": {"agree": 7, "disagree": 0}, "on_each_pair's_order": {"agree": 21, "disagree": 0}, "mean_difference": 0.097, "mean_absolute_difference_as_percent_of_the_mean_size": 7.1, "mean_absolute_difference_in_changes_between_members_as_percent_of_their_mean_size": 23.1}, "PBEsol against r²SCAN+rVV10": {"on_each_member's_sign": {"agree": 7, "disagree": 0}, "on_each_pair's_order": {"agree": 20, "disagree": 0, "too_close_to_tell": 1}, "mean_difference": 0.193, "mean_absolute_difference_as_percent_of_the_mean_size": 13.9, "mean_absolute_difference_in_changes_between_members_as_percent_of_their_mean_size": 20.7}, "LDA against r²SCAN+rVV10": {"on_each_member's_sign": {"agree": 7, "disagree": 0}, "on_each_pair's_order": {"agree": 18, "disagree": 2, "too_close_to_tell": 1}, "mean_difference": 0.0946, "mean_absolute_difference_as_percent_of_the_mean_size": 7.8, "mean_absolute_difference_in_changes_between_members_as_percent_of_their_mean_size": 26.7}, "one-shot HSE06 against r²SCAN+rVV10": {"on_each_member's_sign": {"agree": 7, "disagree": 0}, "on_each_pair's_order": {"agree": 18, "disagree": 2, "too_close_to_tell": 1}, "mean_difference": 0.187, "mean_absolute_difference_as_percent_of_the_mean_size": 14.1, "mean_absolute_difference_in_changes_between_members_as_percent_of_their_mean_size": 57.8}}}, {"quantity": "the solution energy in the middle, against the dopants' and the host's own compounds, in eV for each atom of the first-named dopant", "methods_and_checks": ["Single points, in VASP unless another code is named, on r²SCAN+rVV10 structures that the learned potential PET-MAD searched, at 0 K with static nuclei. One-shot HSE06 is HSE06's energy and levels on r²SCAN+rVV10's orbitals, without self-consistency. Each member is in the lowest form that was found to keep its phase and its dopants' depth, and their sites in those needn't be alike. r²SCAN+rVV10's segregation energies, against 4 estimated from annealed surfaces (Y in ZrO2 and Al2O3, Ca in MgO and Mg in Al2O3): 143% off on average (our mark is 50%), and 3 are too large in size; 4 of 4 have the right sign. This missed our marks. Their trends across dopants, and the solution energies, are unchecked. A search with twice the effort, from another seed, found a lower form, by over 0.05 eV a cell, in 3 of 35 of the dopants' depths that keep their phase. The largest gain was 1.05 eV a cell, or 70% of their mean solution energy."], "members": [{"member": "antipolar orthorhombic (Pbca), (001)", "note": "Its record lists doubts. With the dopants in the second layer, the O vacancy has ended at or partly at the top face, so the values there include its own segregation. Both faces are grooved, as each outer plane has only half of its cations, in ridges. The layers here are equal groups of cations in order of height, so the top one is the ridge and half of the plane under it, and the second has the rest of that plane and half of the next. The middle has that one's other half, so a dopant there can lie as near a face as one in the second layer. Depths count from halfway up the ridge.", "r²SCAN+rVV10": 0.488, "r²SCAN": 0.416, "PBEsol": 0.315, "LDA": 0.283, "one-shot HSE06": 0.321}, {"member": "monoclinic (P2₁/c), (-111)", "note": "Its record lists doubts. With the dopants in the second layer, the O vacancy has ended at or partly at the top face, so the values there include its own segregation.", "r²SCAN+rVV10": 1.673, "r²SCAN": 1.611, "PBEsol": 1.527, "LDA": 1.577, "one-shot HSE06": 1.555}, {"member": "monoclinic (P2₁/c), (001)", "note": "Its record lists doubts.", "r²SCAN+rVV10": 1.112, "r²SCAN": 1.165, "PBEsol": 1.044, "LDA": 0.974, "one-shot HSE06": 1.244}, {"member": "monoclinic (P2₁/c), (111)", "r²SCAN+rVV10": 1.506, "r²SCAN": 1.418, "PBEsol": 1.34, "LDA": 1.461, "one-shot HSE06": 1.398}, {"member": "polar orthorhombic (Pca2₁), (001), with 2 × (OH⁻ added on the polarisation's positive face and H⁺ added on its negative one)", "note": "Its record lists doubts. With the dopants in the middle, the bonds of a face's layer change by 0.48 Å, though the film passes our mark, so the values that count from it include that rearrangement. Its top is the polarisation's negative face.", "r²SCAN+rVV10": 0.116, "r²SCAN": -0.043, "PBEsol": -0.106, "LDA": -0.033, "one-shot HSE06": -0.192}, {"member": "polar orthorhombic (Pca2₁), (010)", "note": "Its record lists doubts. With the dopants in the middle, the bonds of a face's layer change by 0.37 Å, though the film passes our mark, so the values that count from it include that rearrangement.", "r²SCAN+rVV10": -0.197, "r²SCAN": -0.214, "PBEsol": -0.277, "LDA": -0.337, "one-shot HSE06": -0.227}, {"member": "polar orthorhombic (Pca2₁), (100)", "note": "Its record lists doubts. With the dopants in the middle, the bonds of a face's layer change by 0.42 Å, though the film passes our mark, so the values that count from it include that rearrangement.", "r²SCAN+rVV10": 1.312, "r²SCAN": 1.255, "PBEsol": 1.067, "LDA": 1.002, "one-shot HSE06": 1.171}, {"member": "polar orthorhombic (Pca2₁), (111), with 1 × (OH⁻ added on the polarisation's positive face and H⁺ added on its negative one)", "note": "Its record lists doubts. With the dopants in the middle, the bonds of a face's layer change by 0.41 Å, though the film passes our mark, so the values that count from it include that rearrangement. Its top is the polarisation's negative face.", "r²SCAN+rVV10": 1.064, "r²SCAN": 1.019, "PBEsol": 0.873, "LDA": 0.79, "one-shot HSE06": 0.995}, {"member": "tetragonal (P4₂/nmc), (101)", "note": "Its record lists doubts. With the dopants in the middle, it was found to keep its phase only in another form than like films', far above one that doesn't, so no value here counts from there. With the dopants in the middle, the bonds of a face's layer change by 0.37 Å, though the film passes our mark, so the values that count from it include that rearrangement."}], "agreement": {"margin": 0.03, "all methods": {"on_each_member's_sign": {"agree": 7, "disagree": 1}, "on_each_pair's_order": {"agree": 27, "disagree": 1}}, "r²SCAN against r²SCAN+rVV10": {"on_each_member's_sign": {"agree": 7, "disagree": 1}, "on_each_pair's_order": {"agree": 28, "disagree": 0}, "mean_difference": -0.0559, "mean_absolute_difference_as_percent_of_the_mean_size": 7.4, "mean_absolute_difference_in_changes_between_members_as_percent_of_their_mean_size": 8.5}, "PBEsol against r²SCAN+rVV10": {"on_each_member's_sign": {"agree": 7, "disagree": 1}, "on_each_pair's_order": {"agree": 27, "disagree": 0, "too_close_to_tell": 1}, "mean_difference": -0.161, "mean_absolute_difference_as_percent_of_the_mean_size": 17.3, "mean_absolute_difference_in_changes_between_members_as_percent_of_their_mean_size": 9.3}, "LDA against r²SCAN+rVV10": {"on_each_member's_sign": {"agree": 7, "disagree": 1}, "on_each_pair's_order": {"agree": 27, "disagree": 0, "too_close_to_tell": 1}, "mean_difference": -0.17, "mean_absolute_difference_as_percent_of_the_mean_size": 18.2, "mean_absolute_difference_in_changes_between_members_as_percent_of_their_mean_size": 13.1}, "one-shot HSE06 against r²SCAN+rVV10": {"on_each_member's_sign": {"agree": 7, "disagree": 1}, "on_each_pair's_order": {"agree": 27, "disagree": 1}, "mean_difference": -0.101, "mean_absolute_difference_as_percent_of_the_mean_size": 14.4, "mean_absolute_difference_in_changes_between_members_as_percent_of_their_mean_size": 17.7}}}, {"quantity": "the solution energy in the top layer, against the dopants' and the host's own compounds, in eV for each atom of the first-named dopant", "methods_and_checks": ["Single points, in VASP unless another code is named, on r²SCAN+rVV10 structures that the learned potential PET-MAD searched, at 0 K with static nuclei. One-shot HSE06 is HSE06's energy and levels on r²SCAN+rVV10's orbitals, without self-consistency. Each member is in the lowest form that was found to keep its phase and its dopants' depth, and their sites in those needn't be alike. r²SCAN+rVV10's segregation energies, against 4 estimated from annealed surfaces (Y in ZrO2 and Al2O3, Ca in MgO and Mg in Al2O3): 143% off on average (our mark is 50%), and 3 are too large in size; 4 of 4 have the right sign. This missed our marks. Their trends across dopants, and the solution energies, are unchecked. A search with twice the effort, from another seed, found a lower form, by over 0.05 eV a cell, in 3 of 35 of the dopants' depths that keep their phase. The largest gain was 1.05 eV a cell, or 70% of their mean solution energy."], "members": [{"member": "antipolar orthorhombic (Pbca), (001)", "note": "Its record lists doubts. With the dopants in the second layer, the O vacancy has ended at or partly at the top face, so the values there include its own segregation. Both faces are grooved, as each outer plane has only half of its cations, in ridges. The layers here are equal groups of cations in order of height, so the top one is the ridge and half of the plane under it, and the second has the rest of that plane and half of the next. The middle has that one's other half, so a dopant there can lie as near a face as one in the second layer. Depths count from halfway up the ridge.", "r²SCAN+rVV10": -1.653, "r²SCAN": -1.626, "PBEsol": -1.513, "LDA": -1.555, "one-shot HSE06": -1.644}, {"member": "monoclinic (P2₁/c), (-111)", "note": "Its record lists doubts. With the dopants in the second layer, the O vacancy has ended at or partly at the top face, so the values there include its own segregation.", "r²SCAN+rVV10": -0.908, "r²SCAN": -0.892, "PBEsol": -0.899, "LDA": -0.965, "one-shot HSE06": -0.935}, {"member": "monoclinic (P2₁/c), (001)", "note": "Its record lists doubts.", "r²SCAN+rVV10": -1.361, "r²SCAN": -1.248, "PBEsol": -1.363, "LDA": -1.671, "one-shot HSE06": -1.229}, {"member": "monoclinic (P2₁/c), (111)", "r²SCAN+rVV10": -0.733, "r²SCAN": -0.742, "PBEsol": -0.667, "LDA": -0.602, "one-shot HSE06": -0.713}, {"member": "polar orthorhombic (Pca2₁), (001), with 2 × (OH⁻ added on the polarisation's positive face and H⁺ added on its negative one)", "note": "Its record lists doubts. With the dopants in the middle, the bonds of a face's layer change by 0.48 Å, though the film passes our mark, so the values that count from it include that rearrangement. Its top is the polarisation's negative face.", "r²SCAN+rVV10": -1.593, "r²SCAN": -1.584, "PBEsol": -1.602, "LDA": -1.7, "one-shot HSE06": -1.642}, {"member": "polar orthorhombic (Pca2₁), (010)", "note": "Its record lists doubts. With the dopants in the middle, the bonds of a face's layer change by 0.37 Å, though the film passes our mark, so the values that count from it include that rearrangement.", "r²SCAN+rVV10": -1.302, "r²SCAN": -1.219, "PBEsol": -1.116, "LDA": -1.194, "one-shot HSE06": -1.118}, {"member": "polar orthorhombic (Pca2₁), (100)", "note": "Its record lists doubts. With the dopants in the middle, the bonds of a face's layer change by 0.42 Å, though the film passes our mark, so the values that count from it include that rearrangement.", "r²SCAN+rVV10": -0.75, "r²SCAN": -0.659, "PBEsol": -0.792, "LDA": -1.052, "one-shot HSE06": -0.677}, {"member": "polar orthorhombic (Pca2₁), (111), with 1 × (OH⁻ added on the polarisation's positive face and H⁺ added on its negative one)", "note": "Its record lists doubts. With the dopants in the middle, the bonds of a face's layer change by 0.41 Å, though the film passes our mark, so the values that count from it include that rearrangement. Its top is the polarisation's negative face.", "r²SCAN+rVV10": -1.395, "r²SCAN": -1.375, "PBEsol": -1.358, "LDA": -1.469, "one-shot HSE06": -1.408}, {"member": "tetragonal (P4₂/nmc), (101)", "note": "Its record lists doubts. With the dopants in the middle, it was found to keep its phase only in another form than like films', far above one that doesn't, so no value here counts from there. With the dopants in the middle, the bonds of a face's layer change by 0.37 Å, though the film passes our mark, so the values that count from it include that rearrangement.", "r²SCAN+rVV10": -1.892, "r²SCAN": -1.972, "PBEsol": -1.874, "LDA": -1.885, "one-shot HSE06": -2.134}], "agreement": {"margin": 0.03, "all methods": {"on_each_member's_sign": {"agree": 9, "disagree": 0}, "on_each_pair's_order": {"agree": 29, "disagree": 5, "too_close_to_tell": 2}}, "r²SCAN against r²SCAN+rVV10": {"on_each_member's_sign": {"agree": 9, "disagree": 0}, "on_each_pair's_order": {"agree": 34, "disagree": 0, "too_close_to_tell": 2}, "mean_difference": 0.03, "mean_absolute_difference_as_percent_of_the_mean_size": 3.9, "mean_absolute_difference_in_changes_between_members_as_percent_of_their_mean_size": 14.0}, "PBEsol against r²SCAN+rVV10": {"on_each_member's_sign": {"agree": 9, "disagree": 0}, "on_each_pair's_order": {"agree": 33, "disagree": 1, "too_close_to_tell": 2}, "mean_difference": 0.0448, "mean_absolute_difference_as_percent_of_the_mean_size": 4.4, "mean_absolute_difference_in_changes_between_members_as_percent_of_their_mean_size": 17.3}, "LDA against r²SCAN+rVV10": {"on_each_member's_sign": {"agree": 9, "disagree": 0}, "on_each_pair's_order": {"agree": 30, "disagree": 4, "too_close_to_tell": 2}, "mean_difference": -0.0562, "mean_absolute_difference_as_percent_of_the_mean_size": 10.3, "mean_absolute_difference_in_changes_between_members_as_percent_of_their_mean_size": 39.6}, "one-shot HSE06 against r²SCAN+rVV10": {"on_each_member's_sign": {"agree": 9, "disagree": 0}, "on_each_pair's_order": {"agree": 34, "disagree": 0, "too_close_to_tell": 2}, "mean_difference": 0.00967, "mean_absolute_difference_as_percent_of_the_mean_size": 6.5, "mean_absolute_difference_in_changes_between_members_as_percent_of_their_mean_size": 28.2}}}, {"quantity": "the change in the top's vacuum level over the bottom's, with the dopants in the top layer, in eV", "methods_and_checks": [{"for": ["antipolar orthorhombic (Pbca), (001)", "monoclinic (P2₁/c), (-111)", "monoclinic (P2₁/c), (001)", "monoclinic (P2₁/c), (111)", "polar orthorhombic (Pca2₁), (010)", "polar orthorhombic (Pca2₁), (100)", "tetragonal (P4₂/nmc), (101)"], "about": "Single points, in VASP unless another code is named, on r²SCAN+rVV10 structures that the learned potential PET-MAD searched, at 0 K with static nuclei. One-shot HSE06 is HSE06's energy and levels on r²SCAN+rVV10's orbitals, without self-consistency. Each member is in the lowest form that was found to keep its phase and its dopants' depth, and their sites in those needn't be alike. It hasn't been checked against measurements. A search with twice the effort, from another seed, found a lower form, by over 0.05 eV a cell, in 3 of 35 of the dopants' depths that keep their phase. The largest gain was 1.05 eV a cell, or 70% of their mean solution energy. A doped film often has several nearly tied forms, and which is lowest can change the vacuum's step by 1 eV, or as much as its whole size."}, {"for": ["polar orthorhombic (Pca2₁), (001), with 2 × (OH⁻ added on the polarisation's positive face and H⁺ added on its negative one)", "polar orthorhombic (Pca2₁), (111), with 1 × (OH⁻ added on the polarisation's positive face and H⁺ added on its negative one)"], "about": "Single points, in VASP unless another code is named, on r²SCAN+rVV10 structures that the learned potential PET-MAD searched, at 0 K with static nuclei. One-shot HSE06 is HSE06's energy and levels on r²SCAN+rVV10's orbitals, without self-consistency. Each member is in the lowest form that was found to keep its phase and its dopants' depth, and their sites in those needn't be alike. It hasn't been checked against measurements. A search with twice the effort, from another seed, found a lower form, by over 0.05 eV a cell, in 3 of 35 of the dopants' depths that keep their phase. The largest gain was 1.05 eV a cell, or 70% of their mean solution energy. With hydrogen on the faces, the levels depend on which of several nearly tied arrangements is lowest. In 33 of our first 94 watered films with several forms, those within 0.1 eV of each other differed by over 0.5 eV in the vacuum's step, and by up to 1.9 eV, or 30% of an ionisation energy. A doped film often has several nearly tied forms, and which is lowest can change the vacuum's step by 1 eV, or as much as its whole size."}], "members": [{"member": "antipolar orthorhombic (Pbca), (001)", "note": "Its record lists doubts. With the dopants in the second layer, the O vacancy has ended at or partly at the top face, so the values there include its own segregation. Both faces are grooved, as each outer plane has only half of its cations, in ridges. The layers here are equal groups of cations in order of height, so the top one is the ridge and half of the plane under it, and the second has the rest of that plane and half of the next. The middle has that one's other half, so a dopant there can lie as near a face as one in the second layer. Depths count from halfway up the ridge.", "r²SCAN+rVV10": -1.53, "r²SCAN": -1.53, "PBEsol": -1.46, "LDA": -1.47}, {"member": "monoclinic (P2₁/c), (-111)", "note": "Its record lists doubts. With the dopants in the second layer, the O vacancy has ended at or partly at the top face, so the values there include its own segregation.", "r²SCAN+rVV10": -1.29, "r²SCAN": -1.29}, {"member": "monoclinic (P2₁/c), (001)", "note": "Its record lists doubts. "}, {"member": "monoclinic (P2₁/c), (111)", "r²SCAN+rVV10": -0.43, "r²SCAN": -0.44, "PBEsol": -0.43, "LDA": -0.43}, {"member": "polar orthorhombic (Pca2₁), (001), with 2 × (OH⁻ added on the polarisation's positive face and H⁺ added on its negative one)", "note": "Its record lists doubts. With the dopants in the middle, the bonds of a face's layer change by 0.48 Å, though the film passes our mark, so the values that count from it include that rearrangement. Its top is the polarisation's negative face.", "r²SCAN+rVV10": 0.69, "r²SCAN": 0.69, "PBEsol": 0.66, "LDA": 0.69}, {"member": "polar orthorhombic (Pca2₁), (010)", "note": "Its record lists doubts. With the dopants in the middle, the bonds of a face's layer change by 0.37 Å, though the film passes our mark, so the values that count from it include that rearrangement.", "r²SCAN+rVV10": -1.51, "r²SCAN": -1.52, "PBEsol": -1.41, "LDA": -1.41}, {"member": "polar orthorhombic (Pca2₁), (100)", "note": "Its record lists doubts. With the dopants in the middle, the bonds of a face's layer change by 0.42 Å, though the film passes our mark, so the values that count from it include that rearrangement.", "r²SCAN+rVV10": -1.18, "r²SCAN": -1.18, "PBEsol": -1.15, "LDA": -1.15}, {"member": "polar orthorhombic (Pca2₁), (111), with 1 × (OH⁻ added on the polarisation's positive face and H⁺ added on its negative one)", "note": "Its record lists doubts. With the dopants in the middle, the bonds of a face's layer change by 0.41 Å, though the film passes our mark, so the values that count from it include that rearrangement. Its top is the polarisation's negative face.", "r²SCAN+rVV10": -0.82, "r²SCAN": -0.82, "PBEsol": -0.76, "LDA": -0.76}, {"member": "tetragonal (P4₂/nmc), (101)", "note": "Its record lists doubts. With the dopants in the middle, it was found to keep its phase only in another form than like films', far above one that doesn't, so no value here counts from there. With the dopants in the middle, the bonds of a face's layer change by 0.37 Å, though the film passes our mark, so the values that count from it include that rearrangement.", "r²SCAN+rVV10": -0.26, "r²SCAN": -0.26, "PBEsol": -0.31, "LDA": -0.32}]}, {"quantity": "the segregation energy from the middle to the bottom layer, in eV for each atom of the first-named dopant", "methods_and_checks": ["Single points, in VASP unless another code is named, on r²SCAN+rVV10 structures that the learned potential PET-MAD searched, at 0 K with static nuclei. One-shot HSE06 is HSE06's energy and levels on r²SCAN+rVV10's orbitals, without self-consistency. Each member is in the lowest form that was found to keep its phase and its dopants' depth, and their sites in those needn't be alike. r²SCAN+rVV10's segregation energies, against 4 estimated from annealed surfaces (Y in ZrO2 and Al2O3, Ca in MgO and Mg in Al2O3): 143% off on average (our mark is 50%), and 3 are too large in size; 4 of 4 have the right sign. This missed our marks. Their trends across dopants, and the solution energies, are unchecked. A search with twice the effort, from another seed, found a lower form, by over 0.05 eV a cell, in 3 of 35 of the dopants' depths that keep their phase. The largest gain was 1.05 eV a cell, or 70% of their mean solution energy."], "members": [{"member": "polar orthorhombic (Pca2₁), (001), with 2 × (OH⁻ added on the polarisation's positive face and H⁺ added on its negative one)", "note": "Its record lists doubts. With the dopants in the middle, the bonds of a face's layer change by 0.48 Å, though the film passes our mark, so the values that count from it include that rearrangement. Its top is the polarisation's negative face.", "r²SCAN+rVV10": -1.375, "r²SCAN": -1.251, "PBEsol": -1.177, "LDA": -1.251, "one-shot HSE06": -1.131}, {"member": "polar orthorhombic (Pca2₁), (111), with 1 × (OH⁻ added on the polarisation's positive face and H⁺ added on its negative one)", "note": "Its record lists doubts. With the dopants in the middle, the bonds of a face's layer change by 0.41 Å, though the film passes our mark, so the values that count from it include that rearrangement. Its top is the polarisation's negative face.", "r²SCAN+rVV10": -2.832, "r²SCAN": -2.79, "PBEsol": -2.601, "LDA": -2.631, "one-shot HSE06": -2.905}], "agreement": {"margin": 0.03, "all methods": {"on_each_member's_sign": {"agree": 2, "disagree": 0}, "on_each_pair's_order": {"agree": 1, "disagree": 0}}, "r²SCAN against r²SCAN+rVV10": {"on_each_member's_sign": {"agree": 2, "disagree": 0}, "on_each_pair's_order": {"agree": 1, "disagree": 0}, "mean_difference": 0.083, "mean_absolute_difference_as_percent_of_the_mean_size": 3.9, "mean_absolute_difference_in_changes_between_members_as_percent_of_their_mean_size": 5.6}, "PBEsol against r²SCAN+rVV10": {"on_each_member's_sign": {"agree": 2, "disagree": 0}, "on_each_pair's_order": {"agree": 1, "disagree": 0}, "mean_difference": 0.214, "mean_absolute_difference_as_percent_of_the_mean_size": 10.2, "mean_absolute_difference_in_changes_between_members_as_percent_of_their_mean_size": 2.3}, "LDA against r²SCAN+rVV10": {"on_each_member's_sign": {"agree": 2, "disagree": 0}, "on_each_pair's_order": {"agree": 1, "disagree": 0}, "mean_difference": 0.163, "mean_absolute_difference_as_percent_of_the_mean_size": 7.7, "mean_absolute_difference_in_changes_between_members_as_percent_of_their_mean_size": 5.3}, "one-shot HSE06 against r²SCAN+rVV10": {"on_each_member's_sign": {"agree": 2, "disagree": 0}, "on_each_pair's_order": {"agree": 1, "disagree": 0}, "mean_difference": 0.0855, "mean_absolute_difference_as_percent_of_the_mean_size": 7.5, "mean_absolute_difference_in_changes_between_members_as_percent_of_their_mean_size": 21.8}}}]}